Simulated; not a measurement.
{"formula": "Ca5Ga2As6", "space_group": "Pbam", "property": "point defect", "of": {"defect": "Sn on As's site", "site": ["As", "4h", 0.019, 0.407, 0.5]}, "method": {"name": "r²SCAN supercell at one k-point, searched from several starting structures in PBEsol, corrected for its size, and set against HSE06's band edges", "program": "VASP 6.6.1, with our DFT code for the band edges and the permittivity, and pydefect 0.10.1 for the correction", "known_error": "Twenty-four acceptors' levels were 0.26 eV from measured ones on average, and mostly too deep; formation energies were 0.5 eV off for Schottky and Frenkel pairs, nearly all in halides, and a like calculation of neutral oxygen vacancies was 0.8 eV off."}, "notes": ["Only the nearest neighbours are listed, so longer bonds may be left out."], "caution": "Some of these results are doubtful; see the notes after them.", "structure": {"cell": {"a": 11.38, "b": 13.171, "c": 4.144}, "sites": [["Ca", "2a", 0, 0, 0], ["Ca", "4g", 0.0888, 0.2518, 0], ["Ca", "4g", 0.175, 0.5145, 0], ["Ga", "4h", 0.1723, 0.7121, 0.5], ["As", "4g", 0.1613, 0.8185, 0], ["As", "4h", 0.019, 0.407, 0.5], ["As", "4h", 0.1561, 0.0976, 0.5]], "relaxed_in": "r²SCAN", "starting_structure": "a measured one from the Crystallography Open Database"}, "values": {"host_band_gap_eV": 0.7, "stable_charges": null, "transition_levels": [{"charges": "0/-1", "above_valence_band_eV": null, "below_conduction_band_eV": null}], "formation_energy_with_fermi_level_at_valence_band_top_eV": {"0": null, "-1": 1.36}, "formation_energy_with_fermi_level_in_mid_gap_eV": 1.01, "growth_for_these_energies": {"favours_the_defect": "most", "chemical_potentials_from_elements_at_0_K_eV": {"Sn": 0.0, "As": -0.55}, "in_equilibrium_with": ["elemental Sn", "solid Ca₃Ga₂As₄ (structure by analogy)", "solid Ca₃GaAs₃ from the Materials Project"]}}, "ground_state": {"method": "r²SCAN", "program": "our DFT code", "energy_above_hull_meV_per_atom": 0, "magnetic_order": "none"}, "notes_on_the_results": {"notes": ["Charges from +1 to −1 were calculated, in a supercell of 78 atoms whose images lie 11.4 Å apart. There, at one mean-value k-point, away from Γ, VASP relaxed ten defect structures with PBEsol, and then, with r²SCAN, the best at each charge that the defect held. A relaxation stops, often at its first step in the second functional, once it is predicted to gain under 4 meV more in the first or 8 meV in the second, and that gain is counted. One that runs out of steps may have up to 50 meV left. The size correction (after Kumagai and Oba) uses a static permittivity of 15.6 to 19.2 by axis, from our DFT code's perturbation theory with r²SCAN. That functional gives this crystal a direct gap of only 0.39 eV, so the permittivity is a rough one, from a coarse k-mesh that avoids the points of high symmetry. Of three sites it is on the one that is lowest at a charge of −1, by 0.32 and 0.85 eV in PBEsol. Its other charges were started only there, and on another site its levels may differ.", "Aligned by the mean electrostatic potential, HSE06's valence-band top lies 0.17 eV below r²SCAN's, and its conduction-band bottom 0.15 eV above r²SCAN's, whose gap is 0.37 eV with the supercell's settings. Unless it is said below, a deep level stays put while those edges move, so its depth changes by that edge's shift.", "The level (0/−1) isn't settled: at a charge of 0, not every starting structure settled in the search for a distortion that traps its hole. Whatever that state's energy, the charges +1 and −1 cross 0.31 eV above the valence-band top and 0.39 eV below the conduction-band bottom, so the acceptor level is at least that deep.", "At a charge of −1, it has 1 As at 2.66 Å, 1 Ga at 2.72 Å and 4 Ca at 3.04 to 3.10 Å, where As had 1 As at 2.49 Å, 1 Ga at 2.68 Å and 4 Ca at 3.02 to 3.07 Å. At a charge of +1, it has 1 As at 2.58 Å, 1 Ga at 2.73 Å and 2 Ca at 3.12 Å, where As had 1 As at 2.49 Å, 1 Ga at 2.68 Å and 2 Ca at 3.02 Å.", "Not every starting structure settled in the search for a distortion that traps a hole at a charge of −1, so a lower state at a charge of 0 may have been missed.", "These further numbers aren't settled. A state at a charge of 0 isn't counted, since a carrier might trap itself more deeply. If it is counted, then by r²SCAN's own states, at +1, 0 and −1, (+1/0) lies 0.11 eV above the valence-band top, and (0/−1) lies 0.20 eV below the conduction-band bottom. The formation energy in mid-gap is then 0.86 eV, under the conditions of growth that favour the defect most.", "Whether a charge more positive than 0 is stable isn't known, since that turns on an energy that this method can't give.", "These numbers aren't settled, and are only for information. The charges that came out stable are +1 and −1. With the Fermi level at the valence-band top, the formation energy came out at 0.75 eV at a charge of +1 and 1.34 eV or less at 0. A bound isn't a run's energy, but that of the next charge with a weakly bound carrier added. Counted from the valence-band top, the runs put the level (+1/−1) at 0.31 eV.", "The remaining notes are on the crystal's structure and ground state.", "In r²SCAN, a gap as narrow as this crystal's is often half the real one, or less."]}, "run_times": {"this_property": ["Our DFT code, r²SCAN single point (26 atoms, 20 k-points): 24 s on 4 vCPUs (AMD EPYC).", "Our DFT code, HSE06 single point with band energies (26 atoms, 24 k-points, bands at 2 k-points): 5.7 min on 32 vCPUs (AMD EPYC).", "Our DFT code, r²SCAN single point with band energies (26 atoms, 32 k-points, bands at 4 k-points): 29 s on 4 vCPUs (AMD EPYC).", "Our DFT code, r²SCAN DFPT permittivity and Born charges with their ground state (26 atoms, 12 k-points): 6.8 min on 16 vCPUs (AMD EPYC).", "Our DFT code, r²SCAN DFPT Γ-point phonons with their ground state (26 atoms, 12 k-points): 34 min on 16 vCPUs (AMD EPYC).", "pydefect, finite-size charge corrections, 10 runs: 2 to 3 s each on 4 vCPUs (AMD EPYC), summing to 25 s.", "Its runs, timed or not, include those on the perfect crystal, and any on an element, but not those behind its hull of competing phases."]}}